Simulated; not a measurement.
{"material": "amorphous Y₀.₇Si₀.₃O₁.₄₁N₀.₁₆ on GaN", "family": "amorphous insulators on GaN and silicon carbide", "design": {"channel": "GaN", "host": "Y", "guest": "Si", "share": 0.3, "nitrogen": 0.1}, "what": "one cell of amorphous Y₀.₇Si₀.₃O₁.₄₁N₀.₁₆", "formula": "Y28N6O57Si12", "method": "Quenched from the melt with the learned potential PET-MAD, which also gave the vibrations, and relaxed with its cell in r²SCAN (our DFT code). The gap with vibrations is from one snapshot, so its difference from the gap at rest is noisy. A gap is at Γ. It passes over one filled level for every 20 anions, and up to as many empty ones that are spread over fewer than ten atoms. The optical permittivity is from r²SCAN in VASP.", "check_against_measurements": {"summary": "Barriers for holes were compared with 18 photoemission values from three groups, mostly of simple oxides on GaN. A change of insulator within one group's values was 0.63 eV off, against 1.03 eV for predicting no change, but among the metal oxides alone it was hardly better than predicting no change. Barriers for electrons failed the same check (1.6 eV off, no better than no change), and oxynitrides, the interface's own dipole and the other properties are unchecked.", "properties": {"barrier for holes": {"bar": "missed, with an error in a change of 0.63 eV, where 0.5 was allowed and predicting no change gives 1.03", "least_change_taken_as_resolved": "0.65 eV"}}, "failed": {"barrier for electrons": "an error in a change of 1.63 eV, against a bar of 0.50 and 1.60 for predicting no change"}}, "known_limit": "Against 12 measured cases on GaN and SiC, ten of this method's conduction edges were within about 0.8 eV, as often high as low. MgO's was about 3 eV too low, and that of an oxide of Al and Ti 1.5 eV too high. So a change in the barrier for electrons between insulators was no better than predicting none.", "caveats": ["By our own rule, a cell is partly crystallised if its cations' strongest Bragg peak is over half a perfect crystal's. Glassy ones have 0.15 to 0.4 of it, and some lie between.", "The hybrid's gaps of these glasses can miss those of real films by about 2 eV either way. Silica's is 9.9 eV against a measured 8.9 (Afanas'ev and Stesmans, 2000), and MgO's barriers on GaN are 2.3 eV for holes and 0.1 for electrons, against a measured 1.2 and 2.8 (Supardan and colleagues, 2019)."], "quench_ps": 13.8, "partly_crystallised": false, "density_g_cm3": 4.324, "optical_permittivity_zz": 3.526, "gap_ev": {"r2scan": 3.853, "hse06": 4.718, "dielectric_dependent_pbe0": 5.73, "dielectric_dependent_pbe0_with_vibrations": 5.779}, "cations": {"Si": {"anions_around": 4.0, "median_bond_angstrom": 1.646}, "Y": {"anions_around": 6.357, "median_bond_angstrom": 2.309}}, "largest_force_left_ev_angstrom": 0.059, "structure_from_learned_potential": {"lattice_angstrom": [[11.405, 0.0, 0.0], [0.0, 11.405, 0.0], [0.0, 0.0, 11.405]], "sites_fractional": [["Si", 0.4575, 0.5783, 0.7223], ["Si", 0.2334, 0.0962, 0.1941], ["O", 0.5866, 0.2943, 0.215], ["Y", 0.6781, 0.9107, 0.8625], ["O", 0.3649, 0.145, 0.8759], ["O", 0.5702, 0.7657, 0.9757], ["O", 0.8629, 0.6996, 0.0477], ["Y", 0.7169, 0.3208, 0.0543], ["O", 0.75, 0.4855, 0.1513], ["N", 0.688, 0.9155, 0.4523], ["Si", 0.5915, 0.8749, 0.3514], ["O", 0.1507, 0.1896, 0.7041], ["Y", 0.4237, 0.4053, 0.2609], ["O", 0.6633, 0.3953, 0.4093], ["Y", 0.3894, 0.0968, 0.3871], ["Y", 0.1243, 0.5212, 0.3363], ["Y", 0.6124, 0.612, 0.1059], ["Y", 0.624, 0.0669, 0.5655], ["O", 0.3862, 0.7419, 0.1991], ["O", 0.827, 0.932, 0.9859], ["Si", 0.8809, 0.6483, 0.416], ["O", 0.1757, 0.8331, 0.5033], ["Y", 0.9093, 0.0947, 0.6402], ["O", 0.5425, 0.1401, 0.7394], ["O", 0.7589, 0.6584, 0.4852], ["Y", 0.9495, 0.1879, 0.2704], ["O", 0.0883, 0.7316, 0.7053], ["O", 0.7581, 0.2126, 0.612], ["O", 0.974, 0.7329, 0.4911], ["N", 0.5555, 0.0214, 0.9663], ["O", 0.9507, 0.1498, 0.8154], ["Si", 0.4529, 0.7599, 0.8871], ["O", 0.9621, 0.9606, 0.2335], ["Y", 0.0994, 0.8506, 0.3112], ["O", 0.8115, 0.3722, 0.8675], ["Y", 0.8212, 0.8492, 0.1628], ["Y", 0.2482, 0.9775, 0.914], ["Y", 0.5986, 0.5454, 0.5013], ["O", 0.6296, 0.518, 0.9372], ["O", 0.0709, 0.9255, 0.9386], ["N", 0.5708, 0.2711, 0.9292], ["Y", 0.9184, 0.5536, 0.1527], ["Y", 0.19, 0.5768, 0.7958], ["N", 0.3492, 0.6186, 0.6279], ["O", 0.0293, 0.3714, 0.2444], ["O", 0.7956, 0.7612, 0.7777], ["Y", 0.1478, 0.2896, 0.5396], ["O", 0.4218, 0.4514, 0.4631], ["O", 0.5578, 0.1907, 0.4217], ["O", 0.936, 0.5637, 0.8243], ["O", 0.8583, 0.1971, 0.1044], ["O", 0.4895, 0.7794, 0.4134], ["Y", 0.9635, 0.0677, 0.004], ["O", 0.3515, 0.8198, 0.9701], ["Y", 0.9708, 0.7643, 0.8932], ["Y", 0.3462, 0.1192, 0.6826], ["O", 0.9288, 0.516, 0.4063], ["O", 0.5262, 0.5849, 0.3054], ["O", 0.5045, 0.9735, 0.2918], ["Y", 0.7941, 0.8242, 0.5918], ["O", 0.9873, 0.4299, 0.0106], ["O", 0.3099, 0.6319, 0.3907], ["Si", 0.6453, 0.2696, 0.3417], ["O", 0.5817, 0.6354, 0.6775], ["O", 0.2479, 0.4507, 0.9495], ["O", 0.6371, 0.8126, 0.2243], ["O", 0.4887, 0.836, 0.7719], ["O", 0.8817, 0.7059, 0.2875], ["Si", 0.426, 0.6859, 0.322], ["Y", 0.2655, 0.6273, 0.0769], ["Y", 0.6533, 0.3112, 0.7487], ["Y", 0.4755, 0.9124, 0.1059], ["O", 0.9761, 0.9155, 0.608], ["O", 0.1273, 0.1949, 0.941], ["O", 0.2191, 0.0105, 0.3097], ["O", 0.4851, 0.4355, 0.7314], ["N", 0.1823, 0.4752, 0.5167], ["O", 0.9782, 0.2174, 0.4896], ["O", 0.3023, 0.0179, 0.0991], ["O", 0.3119, 0.2119, 0.2337], ["O", 0.1181, 0.6802, 0.22], ["Y", 0.1484, 0.3389, 0.0844], ["Si", 0.5099, 0.1402, 0.8932], ["Si", 0.0652, 0.8041, 0.5873], ["Y", 0.4457, 0.4273, 0.9298], ["O", 0.3031, 0.2031, 0.5154], ["O", 0.2705, 0.9523, 0.7252], ["O", 0.7322, 0.4554, 0.6363], ["O", 0.1062, 0.1457, 0.1541], ["N", 0.4007, 0.6233, 0.8549], ["O", 0.248, 0.4636, 0.2018], ["Si", 0.9404, 0.4328, 0.8765], ["Si", 0.3153, 0.536, 0.5093], ["O", 0.7518, 0.9854, 0.6903], ["O", 0.4508, 0.5093, 0.1014], ["Si", 0.0729, 0.2251, 0.8163], ["Y", 0.7368, 0.5793, 0.7933], ["Y", 0.8296, 0.3563, 0.4998], ["Y", 0.3614, 0.8344, 0.6118], ["O", 0.135, 0.6697, 0.9434], ["O", 0.7788, 0.2223, 0.3484], ["O", 0.4381, 0.001, 0.5502], ["O", 0.0404, 0.3649, 0.7931]]}, "structure_after_r2scan": {"lattice_angstrom": [[11.323, -0.262, 0.024], [-0.262, 11.481, 0.036], [0.024, 0.036, 11.297]], "sites_fractional": [["Si", 0.4579, 0.5782, 0.726], ["Si", 0.2285, 0.0928, 0.1914], ["O", 0.5858, 0.3014, 0.2171], ["Y", 0.6748, 0.9122, 0.8646], ["O", 0.3619, 0.1517, 0.8756], ["O", 0.568, 0.7664, 0.979], ["O", 0.8646, 0.7296, 0.0366], ["Y", 0.7267, 0.3258, 0.0632], ["O", 0.7656, 0.5016, 0.1443], ["N", 0.689, 0.9204, 0.4522], ["Si", 0.5915, 0.8741, 0.3522], ["O", 0.1557, 0.2151, 0.6893], ["Y", 0.4187, 0.4023, 0.2651], ["O", 0.6661, 0.3908, 0.4171], ["Y", 0.3894, 0.0875, 0.3817], ["Y", 0.1192, 0.5163, 0.3401], ["Y", 0.6167, 0.6108, 0.1097], ["Y", 0.622, 0.0668, 0.5666], ["O", 0.3872, 0.7328, 0.2005], ["O", 0.8153, 0.9578, 0.9888], ["Si", 0.8766, 0.6511, 0.4035], ["O", 0.1749, 0.8362, 0.5019], ["Y", 0.9073, 0.0894, 0.6394], ["O", 0.5398, 0.1434, 0.7381], ["O", 0.754, 0.6596, 0.4734], ["Y", 0.948, 0.164, 0.2792], ["O", 0.0895, 0.7253, 0.7011], ["O", 0.7591, 0.2124, 0.6141], ["O", 0.9741, 0.7318, 0.4837], ["N", 0.54, 0.016, 0.9586], ["O", 0.9548, 0.1657, 0.8047], ["Si", 0.4502, 0.7561, 0.8895], ["O", 0.9571, 0.9631, 0.2502], ["Y", 0.0895, 0.8444, 0.3127], ["O", 0.8158, 0.3672, 0.8765], ["Y", 0.8164, 0.866, 0.1601], ["Y", 0.2562, 0.9772, 0.9159], ["Y", 0.5997, 0.5354, 0.5072], ["O", 0.6314, 0.5184, 0.9391], ["O", 0.07, 0.9358, 0.9338], ["N", 0.5771, 0.2687, 0.9333], ["Y", 0.9354, 0.5925, 0.1264], ["Y", 0.1869, 0.5651, 0.7969], ["N", 0.3451, 0.6125, 0.6349], ["O", 0.0676, 0.3268, 0.301], ["O", 0.7981, 0.7633, 0.7787], ["Y", 0.1497, 0.2762, 0.4926], ["O", 0.4161, 0.4482, 0.4692], ["O", 0.5584, 0.1848, 0.4195], ["O", 0.931, 0.5673, 0.8468], ["O", 0.8683, 0.2021, 0.107], ["O", 0.4869, 0.7787, 0.4156], ["Y", 0.9653, 0.0842, 0.9903], ["O", 0.3465, 0.8126, 0.9708], ["Y", 0.9807, 0.7722, 0.8773], ["Y", 0.3419, 0.1269, 0.6775], ["O", 0.922, 0.5208, 0.3904], ["O", 0.5248, 0.583, 0.3111], ["O", 0.507, 0.9699, 0.2903], ["Y", 0.7842, 0.8204, 0.59], ["O", 0.9916, 0.4287, 0.0257], ["O", 0.3069, 0.6257, 0.3962], ["Si", 0.6456, 0.2705, 0.3423], ["O", 0.5847, 0.6382, 0.6771], ["O", 0.2484, 0.4477, 0.9545], ["O", 0.6362, 0.8117, 0.2255], ["O", 0.4837, 0.831, 0.7706], ["O", 0.8839, 0.7189, 0.2783], ["Si", 0.4255, 0.6805, 0.326], ["Y", 0.2692, 0.6202, 0.0727], ["Y", 0.6604, 0.3105, 0.7514], ["Y", 0.4732, 0.9062, 0.107], ["O", 0.9733, 0.9065, 0.6152], ["O", 0.1303, 0.2121, 0.9319], ["O", 0.207, 0.014, 0.3122], ["O", 0.4895, 0.4377, 0.7323], ["N", 0.1747, 0.4644, 0.5193], ["O", 0.9689, 0.1974, 0.4908], ["O", 0.3023, 0.0102, 0.1062], ["O", 0.3086, 0.2123, 0.226], ["O", 0.1115, 0.6752, 0.2164], ["Y", 0.1495, 0.3316, 0.0928], ["Si", 0.5076, 0.1409, 0.8929], ["Si", 0.0623, 0.8016, 0.5856], ["Y", 0.4491, 0.4198, 0.9323], ["O", 0.3108, 0.1991, 0.5036], ["O", 0.267, 0.9565, 0.7251], ["O", 0.7423, 0.4573, 0.6377], ["O", 0.1036, 0.1351, 0.1418], ["N", 0.4024, 0.6171, 0.8615], ["O", 0.2446, 0.4662, 0.2033], ["Si", 0.9432, 0.4347, 0.8899], ["Si", 0.3098, 0.5294, 0.5156], ["O", 0.7453, 0.9811, 0.6901], ["O", 0.4547, 0.5009, 0.1047], ["Si", 0.0801, 0.2442, 0.8047], ["Y", 0.7386, 0.5809, 0.795], ["Y", 0.8383, 0.3529, 0.4977], ["Y", 0.3551, 0.8351, 0.6149], ["O", 0.1294, 0.6635, 0.9455], ["O", 0.7795, 0.2284, 0.342], ["O", 0.4338, 1.0, 0.5491], ["O", 0.0458, 0.3842, 0.7989]]}, "run_times": ["r²SCAN and HSE06 on the channel's crystal in our DFT code (4 atoms): 11 s on 16 vCPUs (Intel Xeon).", "melt, quench and vibrations of the glass with PET-MAD, 6 runs (103 atoms): 1,673 to 2,345 s each on 4 vCPUs (AMD EPYC).", "r²SCAN relaxation of the glass in our DFT code, 6 runs (103 atoms): 147 to 451 s each on 16 vCPUs (AMD EPYC, Intel Xeon).", "levels of the glass in our DFT code, once with HSE06 and twice with dielectric-dependent PBE0, 6 runs (103 atoms): 207 to 325 s each on 16 vCPUs (AMD EPYC, Intel Xeon).", "melt and quench of the insulator on the channel with PET-MAD, 10 runs (287 atoms): 1,504 to 4,053 s each on 16 vCPUs (AMD EPYC).", "r²SCAN relaxation of the stack in our DFT code, 10 runs (377 atoms): 368 to 850 s each on 16 vCPUs (AMD EPYC, Intel Xeon)."]}